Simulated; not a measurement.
{"formula": "Cs3UF8", "space_group": "P6_3mc", "property": "magnetic ground state among collinear orders", "method": {"name": "r²SCAN+U (U = 1 eV on uranium)", "program": "dft", "known_error": "On oxides and halides of Ce and uranium we have tested it on only two measured magnets, which are too few to give its error."}, "notes": ["The moments are spins alone, and a site's is that within a sphere whose radius is about 0.4 of its atom's shortest bond.", "The values with spin–orbit coupling rest on a further run, with no atom moved and the spins started along c. All the others leave it out. A small change in an actinide's spin doesn't show that the coupling matters little.", "The moments on uranium are the spins alone, without the orbital moment, which opposes the spin and is usually as large or larger. The real moments on uranium, and their order, may be quite different, or they may vanish.", "This is the lowest state found from six collinear starts.", "In our tests on UO₂, CeO₂ and CeF₃, the gap in r²SCAN+U was about 1 to 3 eV too narrow (against the measured gaps in Chen and Kaltsoyannis, J. Phys. Chem. C 126, 11426, 2022; Lukens et al., Chemical Science, 2023; and Itoh et al., Journal of Luminescence, 2009).", "With spin–orbit coupling a gap in r²SCAN+U is usually too narrow, so it needn't be nearer the real one than the gap without."], "caution": "Some of these results are doubtful; see the notes after them.", "values": {"magnetic_order": "ferromagnetic", "kind_of_order_is_decided_in_this_method": false, "net_moment_μB_per_formula_unit": 1.0, "magnetisation_T": 0.046, "site_moments_μB": {"U": 0.87}, "with_spin_orbit": {"sizes_of_spin_moments_μB": {"U": 0.78}, "net_spin_moment_μB_per_formula_unit": 0.91}, "without_it_on_the_same_k_points": {"sizes_of_spin_moments_μB": {"U": 0.87}, "net_spin_moment_μB_per_formula_unit": 1.0}}, "structure": {"cell": {"a": 9.142, "c": 7.067}, "sites": [["Cs", "6c", 0.1557, 0.8443, 0], ["U", "2b", "1/3", "2/3", 0.503], ["F", "2a", 0, 0, 0.2409], ["F", "2b", "1/3", "2/3", 0.1889], ["F", "6c", 0.204, 0.796, 0.4143], ["F", "6c", 0.4389, 0.5611, 0.6879]], "relaxed_in": "r²SCAN+U (U = 1 eV on uranium)", "starting_structure": "a guess, made by putting other elements into another crystal's structure, and relaxing or resizing it with learned potentials"}, "ground_state": {"method": "r²SCAN+U", "program": "dft", "energy_above_hull_meV_per_atom": 0}, "notes_on_the_results": {"notes": ["The lowest orders that were compared lie within 1 meV per magnetic atom of each other, so in this method the crystal would order only below about 10 K, if at all, unless other pairs of spins couple more strongly.", "The magnetic order is undecided, since the lowest states are too close to rank with confidence. One of them has opposed spins and no net moment, and the values are for another.", "The electrons with a U may settle in several states, and this is the lowest that a search found in this cell."]}}